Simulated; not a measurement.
{"formula": "GaGeF5", "space_group": "Immm", "property": "refractive index and optical absorption", "method": {"name": "r²SCAN by independent particles, moved to HSE06's gap, without excitons, local fields, phonons or spin–orbit coupling", "program": "dft", "known_error": "In our tests on 54 crystals with direct gaps over 1.2 eV, it missed the refractive index measured below the gap by 3% on average, while Abbe numbers were about a quarter too high, and absorption near the edge was often only half the measured."}, "notes": ["The onsets rest on HSE06's gap, which is too narrow in such halides, and leave out excitons, which lower a real edge and so take back part of that error. In our tests on five, that gap lay from 1.5 eV under the measured edge of absorption to 0.3 above it.", "Coordinates of k are in the reciprocal axes of the conventional cell.", "The remaining notes are on the crystal's structure and ground state.", "The gap of a halide in r²SCAN is typically 25 to 35% too narrow, by our tests."], "values": {"refractive_index_at_long_wavelengths": 1.61, "electronic_permittivity": 2.58, "refractive_index_at_589_nm": 1.63, "refractive_index_at_589_nm_by_polarisation": {"along a": 1.64, "along b": 1.61, "along c": 1.64}, "birefringence_at_long_wavelengths": 0.031, "birefringence_at_589_nm": 0.029, "abbe_number": 36, "onset_of_direct_absorption_at_1_per_μm_eV": 5.74, "onset_above_band_gap_eV": 1.11, "onset_of_direct_absorption_at_10_per_μm_eV": 5.76, "direct_absorption_at_589_nm_per_μm": 0, "efficiency_of_an_ideal_solar_cell_0.5_μm_thick_by_direct_absorption_percent": 0.0}, "structure": {"cell": {"a": 3.815, "b": 6.523, "c": 7.962}, "sites": [["Ga", "2a", 0, 0, 0], ["Ge", "2c", 0.5, 0.5, 0], ["F", "2b", 0, 0.5, 0.5], ["F", "4g", 0, 0.2915, 0], ["F", "4i", 0, 0, 0.2342]], "relaxed_in": "r²SCAN", "starting_structure": "a calculated one from the Alexandria database"}, "ground_state": {"method": "r²SCAN", "program": "dft", "energy_above_hull_meV_per_atom": 119, "magnetic_order": "none"}, "notes_on_the_results": {"notes": ["Every transition is moved up by 1.05 eV, which makes the least direct gap 5.74 eV, as in HSE06. The band gap in HSE06 is 4.63 eV, and without phonons nothing is absorbed between the two.", "The transition across r²SCAN's least direct gap, at a point near k = (0, 0.65, 0), is allowed: its Kane energy 2|p|²/m is 1.20 eV, as a mean over polarisations (0.00 along a, 3.6 along b and 0.00 along c).", "Some polarisation reaches 1 per μm at 5.74 eV, and at 6.22 eV all of them do, a spread of 0.48 eV. By axis, it is first reached at 6.22 eV along a, 5.74 eV along b and 5.74 eV along c.", "Up to 13 eV, the mean ε₂, smoothed by 0.1 eV, has peaks of 3.8 at 6.6 eV, 2.9 at 8.0 eV and 1.8 at 11.5 eV."]}, "run_times": {"this_property": ["HSE06 single point with band energies (7 atoms, 45 k-points, bands at 5 k-points): 9 s on 16 vCPUs (AMD EPYC).", "r²SCAN single point with independent-particle optics (7 atoms, 192 k-points, 96-point k-mesh for the optics, 53 bands, k·p interpolation between the k-points): 26 s on 4 vCPUs (AMD EPYC).", "r²SCAN single point with independent-particle optics (7 atoms, 192 k-points, 1 k-point for the optics, 15 empty bands): 10 s on 4 vCPUs (AMD EPYC).", "Together these used 4.8 vCPU-minutes."]}}